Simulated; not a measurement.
{"formula": "KTaSiO5", "space_group": "C2/c", "property": "relaxed structure and formation energy", "method": {"name": "r²SCAN", "program": "dft", "known_error": "On oxides and halides in our tests, it missed measured formation enthalpies by 0.07 eV per atom and volumes by 1% on average. Its competing phases and elements may have used any of our builds. Put on one zero, their energies agreed within 0.13 meV per atom in nine of ten, but about one magnetic run in fifty ended in another state."}, "notes": ["A learned potential took the relaxation's first steps, and DFT finished it. No distortion of lower symmetry was looked for, except any that an order of spins or orbitals brings, so the crystal may be unstable against one.", "The values with spin–orbit coupling rest on a further run, with no atom moved. All the others leave it out.", "The hull is built from a list of measured and predicted phases of these elements, in the same method. Most of those were relaxed by a learned potential and then loosely by DFT, which in a few left the potential's cell as it was.", "In our tests the cohesive energies of 22 transition metals missed by 0.4 eV per atom on average, and a compound carries its elements' errors in proportion.", "A label such as O1 counts that element's sites, in the structure's order.", "The formation energy is relative to bcc K, bcc Ta, diamond Si and O₂ molecules.", "Our list of phases has no other structure of this formula, so none was compared.", "In a wide-gap oxide of Ti, V, Nb, Ta, Mo or W, the gap in r²SCAN is typically 0 to 15% below the measured edge of absorption, by our tests."], "values": {"formation_energy_eV_per_atom": -2.934, "energy_above_hull_meV_per_atom": 57, "cohesive_energy_eV_per_atom": 6.39, "band_gap_eV": 4.03, "gap_is_direct": false, "least_direct_gap_eV": 4.09, "density_g_per_cm3": 5.23, "volume_Å3_per_atom": 13.03, "magnetic_order": "none", "formation_energy_with_spin_orbit_eV_per_atom": -2.932, "band_gap_with_spin_orbit_eV": 3.97, "least_direct_gap_with_spin_orbit_eV": 4.03, "dimensions_of_bonding": 3, "is_polar": false, "nearest_neighbours_Å": {"Si–O": 1.64, "Ta–O": 1.93, "K–O": 2.46}, "neighbours": {"K": "7 O at 2.46 to 2.77 Å [4 more O at 3.56 to 3.58 Å]", "Ta": "6 O (2 at 1.93, 2 at 2.01 and 2 at 2.02 Å) [TaO₆ octahedron, angles 84 to 96°]", "Si": "4 O (2 at 1.64 and 2 at 1.65 Å) [SiO₄ tetrahedron]", "O1": "2 Ta at 1.93 Å (148° apart) and 1 K at 2.46 Å", "O2": "1 Si at 1.65 Å, 1 Ta at 2.02 Å (Si–O–Ta 134°) and 2 K at 2.65 and 2.77 Å", "O3": "1 Si at 1.64 Å, 1 Ta at 2.01 Å (Si–O–Ta 153°) and 1 K at 2.57 Å"}, "shortest_distances_of_other_pairs_Å": {"K–Si": 3.2, "Ta–Si": 3.37, "K–Ta": 3.48, "Ta–Ta": 3.72, "Si–Si": 3.97}, "lowest_mixture_of_other_formulas": [{"formula": "K3Ta3Si2O13", "space_group": "P31c", "share_of_atoms": 0.656, "formation_energy_eV_per_atom": -2.983, "structure_is_by_analogy": true}, {"formula": "KTaSi2O7", "space_group": "P4/mbm", "share_of_atoms": 0.344, "formation_energy_eV_per_atom": -3.007, "structure_is_from": "the Materials Project"}], "energy_above_that_mixture_meV_per_atom": 57}, "structure": {"cell": {"a": 6.93, "b": 9.006, "c": 7.435, "beta": 116.04}, "sites": [["K", "4e", 0, 0.3316, 0.25], ["Ta", "4a", 0, 0, 0], ["Si", "4e", 0, 0.6873, 0.25], ["O", "4e", 0, 0.0584, 0.25], ["O", "8f", 0.0803, 0.2057, 0.6165], ["O", "8f", 0.1973, 0.4225, 0.892]], "relaxed_in": "r²SCAN", "before_relaxation": {"source": "a calculated one from the Alexandria database", "space_group": "C2/c", "cell": {"a": 7.027, "b": 9.091, "c": 7.529, "beta": 116.31}, "sites": [["K", "4e", 0, 0.3304, 0.25], ["Ta", "4a", 0, 0, 0], ["Si", "4e", 0, 0.6868, 0.25], ["O", "4e", 0, 0.0567, 0.25], ["O", "8f", 0.0776, 0.2062, 0.6153], ["O", "8f", 0.1979, 0.4235, 0.8893]]}}, "notes_on_the_results": {"notes": ["Through its 6 O, Ta shares corners with 2 Ta (Ta–O–Ta 148°) and 4 Si. Through its 4 O, Si shares corners with 4 Ta. That count leaves out K.", "No moments survive from a start with parallel spins.", "The band gap is indirect, from a point near k = (0.47, 0, −0.14) to the zone-boundary point k = (0.5, 0.5, 0). The least direct gap lies at a point near k = (0.4, 0.03, −0.02). Here k is in the reciprocal axes of the conventional cell."]}, "run_times": {"relaxation_and_ground_state": ["The learned potential PET-MAD, first guess at the structure, which DFT may not use (16 atoms): 12 s on 4 vCPUs (AMD EPYC).", "r²SCAN single point, 2 runs (16 atoms): 5 s (30 k-points) and 12 s (48 k-points, spin-polarised) on 4 vCPUs (AMD EPYC).", "r²SCAN single point (16 atoms, 175 k-points): 9 s on 16 vCPUs (Intel Xeon).", "r²SCAN relaxation (16 atoms, 48 k-points, 5 steps): 5 s on 16 vCPUs (Intel Xeon).", "r²SCAN single point with band energies, 2 runs (16 atoms, 48 k-points): 4 s (bands at 59 k-points) and 6 s (bands at 124 k-points) on 16 vCPUs.", "r²SCAN single point with band energies (16 atoms, 48 k-points, bands at 38 k-points): 7 s on 4 vCPUs (AMD EPYC).", "r²SCAN+SOC single point with band energies (16 atoms, 30 k-points, bands at 13 k-points): 5 s on 16 vCPUs (AMD EPYC).", "Together these used 10 vCPU-minutes."]}}